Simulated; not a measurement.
{"formula": "Sr2InSe4", "space_group": "P-1", "property": "spin–orbit splittings at the band edges", "method": {"name": "r²SCAN with spin–orbit coupling", "program": "dft", "known_error": "In our tests on 11 semiconductors with no atom heavier than tellurium, r²SCAN's split-off energies were typically 5% under the measured ones (in Carrier and Wei, arXiv:cond-mat/0403409), while its gaps are usually too narrow, and its spin splittings have had only one test against measurement (Sakano et al., arXiv:1205.3005)."}, "notes": ["The bands, and so the gap, were made self-consistent with spin–orbit coupling, with no atom moved.", "The crystal has an inversion, which with time reversal keeps every level twofold, so no band's spins are split.", "Coordinates of k are in the reciprocal axes of the conventional cell.", "The remaining notes are on the crystal's structure and ground state.", "The gap in r²SCAN+rVV10 is typically 20 to 30% too narrow, by our tests."], "structure": {"cell": {"a": 6.192, "b": 10.099, "c": 13.153, "alpha": 104.54, "beta": 90.32, "gamma": 90.75}, "sites": [["Sr", "2i", 0.2405, 0.0825, 0.3712], ["Sr", "2i", 0.2538, 0.6222, 0.4786], ["Sr", "2i", 0.2555, 0.4353, 0.1103], ["Sr", "2i", 0.2587, 0.8866, 0.8473], ["In", "2i", 0.1583, 0.8027, 0.105], ["In", "2i", 0.323, 0.2079, 0.698], ["Se", "2i", 0.0567, 0.3605, 0.31], ["Se", "2i", 0.2629, 0.2121, 0.8918], ["Se", "2i", 0.2422, 0.3311, 0.5583], ["Se", "2i", 0.2437, 0.0514, 0.1146], ["Se", "2i", 0.2449, 0.616, 0.9414], ["Se", "2i", 0.2596, 0.9477, 0.609], ["Se", "2i", 0.2513, 0.7466, 0.2824], ["Se", "2i", 0.4445, 0.3608, 0.3083]], "relaxed_in": "r²SCAN+rVV10", "starting_structure": "a guess, made by putting other elements into a known structure and scaling its cell"}, "values": {"r²SCAN_gap_without_the_coupling_eV": 1.21, "r²SCAN_gap_with_the_coupling_eV": 1.2, "valence_top_at": "near k = (0.46, 0, −0.46)", "conduction_bottom_at": "zone-boundary point k = (0.5, 0, 0)", "valence_spin_splitting_meV": 0, "valence_spin_splitting_coefficient_α_eV_Å": 0, "conduction_spin_splitting_meV": 0, "conduction_spin_splitting_coefficient_α_eV_Å": 0}, "ground_state": {"method": "r²SCAN+rVV10", "program": "dft", "energy_above_hull_meV_per_atom": 48, "magnetic_order": "none"}, "notes_on_the_results": {"notes": ["Without the coupling, neither edge is a threefold level that lies clear of the other bands, so no split-off energy is given."]}, "run_times": {"this_property": ["r²SCAN single point (28 atoms, 12 k-points): 43 s on 4 vCPUs (Intel Xeon).", "r²SCAN single point (28 atoms, 60 k-points): 56 s on 16 vCPUs (Intel Xeon).", "r²SCAN single point with band energies, 2 runs (28 atoms, 12 k-points): 28 s (bands at 52 k-points) and 69 s (bands at 68 k-points) on 16 vCPUs.", "r²SCAN+SOC single point with band energies (28 atoms, 12 k-points, with a search for the band edges over many further k-points): 51 s on 16 vCPUs (AMD EPYC).", "Together these used 57 vCPU-minutes."]}}